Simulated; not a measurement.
{"formula": "Mn2Rh3Ir3", "space_group": "Pmmm", "property": "Bader charges", "method": {"name": "r²SCAN, with Bader's analysis of the density", "program": "our DFT code", "known_error": "In our tests on over 100 crystals, our DFT code's and VASP's mean charges of an element differed by 0.01 e in the median, and by about 0.3 e at most, in perchlorates, where our DFT code's match a calculation with all the electrons."}, "notes": ["Sites are numbered by element in the order of the structure's list, and are given only where an element's atoms differ by 0.05 e or more.", "A Bader charge is not an oxidation state: in a salt it's usually smaller, and in an alloy it also counts how the atoms share the space.", "Our own script averages the atoms' charges, and gives any maximum of the density on a bond between two like atoms of a non-metal or metalloid to those atoms.", "Electrons between the atoms, as in an electride, count as an atom's unless the density has a maximum there.", "The values leave out spin–orbit coupling.", "The remaining notes are on the crystal's structure and ground state.", "r²SCAN can give a metal moments that are too large, or that the real one lacks, and can choose the wrong order."], "values": {"mean_charges_e": {"Mn": 0.98, "Rh": -0.19, "Ir": -0.46}, "charges_of_unlike_sites_e": {"Ir1": -0.53, "Ir2": -0.43, "Ir3": -0.42}, "mean_basin_volumes_Å3": {"Mn": 9.3, "Rh": 14.3, "Ir": 16.3}}, "structure": {"cell": {"a": 3.798, "b": 3.823, "c": 7.605}, "sites": [["Mn", "2q", 0, 0, 0.2499], ["Rh", "1e", 0, 0.5, 0], ["Rh", "2t", 0.5, 0.5, 0.2498], ["Ir", "1b", 0.5, 0, 0], ["Ir", "1d", 0.5, 0, 0.5], ["Ir", "1g", 0, 0.5, 0.5]], "relaxed_in": "r²SCAN", "starting_structure": "a calculated one from the Alexandria database"}, "ground_state": {"method": "r²SCAN", "program": "our DFT code", "energy_above_hull_meV_per_atom": 20, "magnetic_order": "antiferromagnetic"}, "run_times": {"this_property": ["Our DFT code, r²SCAN single point with Bader charges (16 atoms, 400 k-points, spin-polarised): 45 s on 16 vCPUs (AMD EPYC)."]}}